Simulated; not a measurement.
{"formula": "In0.892Al0.108P", "space_group": "F-43m", "property": "random alloy", "of": {"alloy": "In1-xAlxP", "x": 0.108}, "method": {"name": "r²SCAN+rVV10 on a special quasirandom cell of 130 atoms, at 0 K and without the entropy of mixing; the gap is HSE06's without spin–orbit coupling, self-consistent on one k-point, plus what a dense mesh adds in the end members, and with degenerate band edges averaged", "program": "The DFT code, and icet 4.0 for the arrangement", "known_error": "In our tests on 14 alloys of tetrahedral semiconductors, the gap (with spin–orbit coupling, where that was calculated) was on average 0.2 eV narrower than the measured one (mostly at low temperature); outside the nitrides the bowing was on average 0.1 eV off, and usually too small; and six alloys' interaction parameters lay on average 0.03 eV from those fitted to phase diagrams, usually above."}, "notes": ["The gap with spin–orbit coupling is HSE06's, less the 0.03 eV that the coupling takes from the end members' gaps in r²SCAN+rVV10, in proportion.", "The distances are means over each shared site's 4 nearest atoms.", "Our list of phases has no other structure of this formula, so none was compared."], "structure": {"cell": {"a": 5.838}, "sites": [[{"In": 0.892, "Al": 0.108}, "4a", 0, 0, 0], ["P", "4c", 0.25, 0.25, 0.25]], "relaxed_in": "r²SCAN+rVV10", "starting_structure": "one between the relaxed InP and AlP, both begun in the structure of InP, which is a measured one from the Crystallography Open Database"}, "values": {"band_gap_eV": 1.67, "band_gap_with_spin_orbit_eV": 1.64, "gap_type": "direct", "valence_top_at": "Γ", "conduction_bottom_at": "Γ", "bowing_at_this_x_eV": 0.51, "end_members_gaps_in_this_structure_eV": {"InP": 1.42, "AlP": 2.28}, "mixing_energy_meV_per_atom": 4.0, "interaction_parameter_eV_per_shared_site": 0.083, "formation_energy_eV_per_atom": -0.389, "density_g_per_cm3": 4.55, "volume_Å3_per_atom": 24.87, "volume_above_vegards_law_percent": -0.2, "mean_nearest_neighbour_distances_Å": {"In–P": 2.55, "Al–P": 2.39}}, "ground_state": {"method": "r²SCAN+rVV10", "program": "dft", "energy_above_hull_meV_per_atom": 4}, "notes_on_the_results": {"notes": ["The bowing is of the gap at Γ, which is 1.42 eV in InP and 4.20 in AlP.", "The structure is the supercell's average, in InP's symmetry, and the atoms lie up to 0.24 Å from its sites. A learned potential took the relaxation's first steps, and DFT finished it.", "The formation energy is relative to fcc In, fcc Al and black P (measured enthalpies start from red P or else from white P, which lies higher)."]}, "run_times": {"this_property": ["r²SCAN+rVV10 single point, 6 runs (2 atoms): from 2 s (9×9×9 k-mesh) to 16 s (520 k-points) on 4 vCPUs, summing to 38 s.", "r²SCAN+rVV10 relaxation, 2 runs (2 atoms, 6×6×6 k-mesh, 4 steps): 4 to 5 s each on 4 vCPUs.", "r²SCAN+rVV10 relaxation (130 atoms, 2×2×2 k-mesh, 4 steps): 15 min on 16 vCPUs (AMD EPYC).", "r²SCAN+rVV10 single point with band energies, 8 runs (2 atoms): from 2 s (6×6×6 k-mesh, bands at 45 k-points) to 10 s (65 k-points, bands at 5 k-points) on 4 vCPUs, summing to 31 s.", "r²SCAN+rVV10 single point with band energies (130 atoms, 1 k-point, bands at 5 k-points): 5.3 min on 16 vCPUs (AMD EPYC).", "The learned potential PET-MAD, first guess at the structure, which DFT may not use (2 atoms): 13 s on 4 vCPUs (AMD EPYC).", "The learned potential PET-MAD, relaxations of the shaken end members, with the choice of their supercell (130 atoms): 2.2 min on 4 vCPUs (AMD EPYC).", "HSE06 single point with band energies, 4 runs (2 atoms, bands at 5 k-points): from 6 s (6×6×6 k-mesh) to 23 s (65 k-points) on 16 vCPUs, summing to 62 s.", "icet and the learned potential PET-MAD, search for a special quasirandom structure, and its relaxation to start DFT from (130 atoms): 74 s on 4 vCPUs (AMD EPYC).", "r²SCAN+rVV10+SOC single point with band energies, 2 runs (2 atoms, 65 k-points, bands at 5 k-points): 14 to 19 s each on 4 vCPUs (Intel Xeon).", "HSE06 single point with unfolded bands (130 atoms, 1 k-point, bands at 2 k-points): 32 min on 32 vCPUs (AMD EPYC).", "Together these used 23 vCPU-hours.", "Its runs, timed or not, include those on its pure end members."]}}